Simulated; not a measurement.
{"formula": "MgSO3", "space_group": "P2_1/c", "property": "electric field gradients and quadrupole couplings", "method": {"name": "r²SCAN", "program": "dft", "known_error": "In our tests on 74 crystals, 83 quadrupole couplings of various elements lay typically 10% from the measured ones, and within 25% four times in five, though small ones can be far off."}, "notes": ["The gradients are for atoms at rest. Vzz is the tensor's principal value of largest size. A coupling is the size of eQVzz/h, for the isotope's tabulated quadrupole moment Q (Stone, IAEA, INDC(NDS)-0833, 2021). A site's number counts its element's sites in the structure's order.", "The remaining notes are on the crystal's structure and ground state.", "The gap in r²SCAN is typically 20 to 30% too narrow, by our tests."], "caution": "The crystal's structure or ground state is in some doubt; see the notes after the results.", "values": {"sites": {"Mg1": {"Vzz_1e21_V_per_m2": -1.12, "asymmetry": 0.74, "Vzz_axis": "at 34° to its shortest bond (to O)", "isotope": "25Mg", "quadrupole_coupling_size_MHz": 5.41, "highest_NQR_line_MHz": 1.49}, "Mg2": {"Vzz_1e21_V_per_m2": -1.37, "asymmetry": 0.69, "Vzz_axis": "at 41° to its shortest bond (to O)", "isotope": "25Mg", "quadrupole_coupling_size_MHz": 6.57, "highest_NQR_line_MHz": 1.83}, "S1": {"Vzz_1e21_V_per_m2": -21.9, "asymmetry": 0.01, "isotope": "33S", "quadrupole_coupling_size_MHz": 36.7, "highest_NQR_line_MHz": 18.4}, "S2": {"Vzz_1e21_V_per_m2": -21.7, "asymmetry": 0.02, "isotope": "33S", "quadrupole_coupling_size_MHz": 36.4, "highest_NQR_line_MHz": 18.2}, "O1": {"Vzz_1e21_V_per_m2": 12.7, "asymmetry": 0.28, "isotope": "17O", "quadrupole_coupling_size_MHz": 7.86, "highest_NQR_line_MHz": 2.32}, "O2": {"Vzz_1e21_V_per_m2": 12.9, "asymmetry": 0.32, "isotope": "17O", "quadrupole_coupling_size_MHz": 7.97, "highest_NQR_line_MHz": 2.34}, "O3": {"Vzz_1e21_V_per_m2": 13.1, "asymmetry": 0.17, "isotope": "17O", "quadrupole_coupling_size_MHz": 8.14, "highest_NQR_line_MHz": 2.43}, "O4": {"Vzz_1e21_V_per_m2": 12.7, "asymmetry": 0.25, "isotope": "17O", "quadrupole_coupling_size_MHz": 7.84, "highest_NQR_line_MHz": 2.32}, "O5": {"Vzz_1e21_V_per_m2": 12.9, "asymmetry": 0.38, "isotope": "17O", "quadrupole_coupling_size_MHz": 7.97, "highest_NQR_line_MHz": 2.33}, "O6": {"Vzz_1e21_V_per_m2": 13.0, "asymmetry": 0.11, "isotope": "17O", "quadrupole_coupling_size_MHz": 8.04, "highest_NQR_line_MHz": 2.41}}}, "structure": {"cell": {"a": 5.277, "b": 11.955, "c": 8.05, "beta": 100.6}, "sites": [["Mg", "4e", 0.1046, 0.2458, 0.1597], ["Mg", "4e", 0.3396, 0.5779, 0.1162], ["S", "4e", 0.0761, 0.5182, 0.7426], ["S", "4e", 0.5076, 0.1764, -0.0053], ["O", "4e", 0.0428, 0.5996, 0.2595], ["O", "4e", 0.1078, 0.0805, 0.6597], ["O", "4e", 0.2547, 0.2395, 0.925], ["O", "4e", 0.3272, 0.5131, 0.8732], ["O", "4e", 0.2772, 0.7338, 0.9907], ["O", "4e", 0.4604, 0.161, 0.1766]], "relaxed_in": "r²SCAN", "starting_structure": "a calculated one from the Alexandria database"}, "ground_state": {"method": "r²SCAN", "program": "dft", "energy_above_hull_meV_per_atom": 91, "magnetic_order": "none"}, "notes_on_the_results": {"notes": ["The remaining notes are on the crystal's structure and ground state.", "The crystal's relaxation moved far from the starting structure.", "Another structure of this formula, one from the Materials Project in space group R-3, lies 15 meV per atom below the crystal."]}, "run_times": {"this_property": ["r²SCAN single point with electric field gradients (40 atoms, 84 k-points): 30 s on 16 vCPUs (Intel Xeon)."]}}